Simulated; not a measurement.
{"material": "amorphous Si₆₈Ca₂₀B₁₂ oxynitride with 8% N", "nominal_atomic_percent": {"B": 4.49, "Ca": 7.48, "N": 5.01, "O": 57.58, "Si": 25.44}, "how_its_cells_were_made": "The learned potential PET-MAD-S 1.6 cooled 6 melts of about 101 atoms (starting temperature 4100 to 4500 K) at 110 to 120 K/ps, with its pressure corrected to DFT's, to 45% of their starting temperature, and then to 300 K in a few ps. VASP, in r²SCAN+rVV10 without spin, then relaxed each glass's atoms and volume at 0 K. Springs kept the hot anions from pairing. So fast a quench leaves more disorder than a real glass has, and the composition may really crystallise or unmix.", "cell": "Number 4 of 6. One cell's values scatter about the glass's.", "atoms_in_the_cell": {"B": 5, "Ca": 7, "N": 5, "O": 57, "Si": 25}, "structure": {"method": "A learned potential's quench, last relaxed in r²SCAN+rVV10 by our DFT code.", "cubic_cell_side_angstrom": 11.081, "positions_angstrom": {"B": [[7.62, 3.42, 10.01], [3.21, 6.25, 5.18], [7.06, 0.78, 4.25], [9.59, 2.66, 8.31], [2.87, 3.37, 8.91]], "Ca": [[10.35, 10.66, 9.37], [2.19, 3.86, 4.42], [7.57, 4.55, 7.2], [7.39, 0.52, 0.89], [1.41, 0.3, 4.74], [0.86, 8.02, 5.32], [5.27, 8.65, 1.0]], "N": [[8.65, 4.92, 2.31], [5.76, 5.24, 2.97], [7.75, 2.91, 0.24], [1.63, 10.59, 9.18], [7.99, 1.06, 3.23]], "O": [[5.19, 8.91, 9.63], [0.62, 3.46, 6.12], [7.37, 9.04, 0.5], [4.32, 2.98, 2.94], [1.49, 9.41, 3.73], [9.27, 8.47, 5.15], [9.32, 9.15, 2.61], [9.87, 2.63, 2.03], [8.03, 9.3, 7.22], [6.04, 10.74, 7.78], [2.34, 2.19, 9.28], [2.02, 7.28, 2.41], [10.83, 6.51, 9.48], [10.45, 1.92, 4.51], [4.03, 5.11, 5.02], [3.15, 1.89, 4.99], [0.51, 9.26, 1.28], [4.88, 4.26, 0.61], [9.78, 4.47, 4.7], [8.36, 3.22, 8.9], [1.93, 6.08, 4.91], [9.88, 1.37, 8.52], [5.67, 0.99, 4.11], [6.4, 3.91, 5.43], [10.68, 0.24, 2.76], [4.88, 6.31, 9.99], [2.96, 4.95, 2.18], [9.16, 2.94, 6.73], [7.41, 0.17, 5.47], [7.66, 7.22, 3.28], [0.5, 4.86, 2.83], [10.34, 8.23, 7.5], [2.19, 4.24, 8.1], [9.54, 10.75, 0.44], [4.11, 3.79, 9.29], [3.34, 0.57, 2.91], [2.67, 0.74, 0.38], [5.5, 7.25, 7.61], [5.18, 10.88, 1.12], [4.23, 0.34, 9.47], [3.66, 9.59, 7.63], [3.12, 9.45, 1.55], [10.23, 6.83, 3.53], [8.39, 6.56, 6.89], [1.66, 7.99, 8.17], [7.32, 7.32, 9.6], [3.74, 7.47, 5.59], [9.93, 4.52, 0.07], [0.88, 6.03, 0.56], [0.43, 5.87, 7.14], [5.87, 9.11, 5.71], [6.59, 4.36, 9.62], [9.38, 7.13, 0.33], [6.13, 6.54, 5.26], [1.33, 9.95, 6.45], [10.66, 3.68, 8.52], [6.86, 6.54, 0.92]], "Si": [[8.96, 3.64, 1.1], [7.25, 5.9, 2.38], [10.49, 6.0, 10.95], [10.18, 3.14, 5.55], [9.61, 1.44, 3.13], [8.9, 8.02, 6.72], [3.63, 11.05, 1.43], [5.11, 4.68, 10.16], [0.3, 7.13, 8.14], [1.58, 5.8, 1.99], [0.67, 4.29, 7.56], [2.02, 9.62, 7.87], [4.78, 10.19, 8.62], [6.86, 10.16, 6.5], [10.02, 5.22, 3.31], [5.3, 7.65, 6.05], [5.66, 5.08, 4.72], [1.75, 8.88, 2.26], [5.75, 7.43, 9.17], [4.23, 1.6, 3.84], [9.05, 7.96, 3.63], [2.64, 0.66, 9.81], [7.84, 7.59, 0.06], [10.26, 10.12, 1.7], [4.53, 4.37, 2.15]]}}, "density": {"method": "The volume that VASP's r²SCAN+rVV10 gave after the learned potential's quench.", "known_error": "It was 4% from the measured density (root mean square) in 45 oxide glasses and dense films.", "g_per_cm3": 2.46}, "thermal_conductivity": {"method": "Calculated by the harmonic theory of Allen and Feldman, in r²SCAN+rVV10 without spin, by our plane-wave PAW DFT code. That relaxed the cell's atoms again at its volume, to 0.003 eV/Å, and found its force constants by perturbation theory, at 500 eV and Γ. They were interpolated to 4×4×4 wavevectors, with the long-ranged forces of the Born charges. A mode's diffusivity sums its couplings to the others by the heat flux, and we gave that sum's delta function a Gaussian's standard deviation of 1.5 meV, which is four spacings of the lower half of the modes. The modes have Bose–Einstein statistics, and the structure is frozen at every temperature. Anharmonicity, the long free paths of sound waves, any electrons' heat and a film's interfaces are left out.", "known_error": "It usually reads low, and it failed its check on films. For about 55 bulk oxide glasses at room temperature, it gave a median 0.8 of the measured value, and 0.65 to 1.1 for eight in ten. About a quarter of those were measured as diffusivities, which we multiplied by our own heat capacities. For 19 oxide and nitride films the median was 0.8 too, but that range was 0.5 to 1.6, and it predicted the changes between one laboratory's films no better than assuming none. In–Zn and In–Ga–Zn oxides read 0.45 to 0.75, and no oxide of Hf or Zr could be checked. Other temperatures are nearly unchecked, and the cold values can be much lower still, as Si₃N₄'s was at 100 K.", "cautions": ["Some of these results are doubtful; see the notes after them."], "at_300_k_w_per_m_k": 0.858, "along_x_y_and_z_at_300_k_w_per_m_k": [0.843, 0.845, 0.886], "by_temperature_w_per_m_k": {"100 K": 0.432, "150 K": 0.597, "200 K": 0.713, "250 K": 0.796, "300 K": 0.858, "400 K": 0.943, "500 K": 0.997, "600 K": 1.03}, "notes_on_the_results": {"cautions": ["In this cell, some interpolated modes away from Γ are imaginary, and are left out."]}}, "dielectric_response": {"method": "Perturbation theory in r²SCAN+rVV10 by our DFT code, on a shifted 2×2×2 mesh, with the ions' part from the harmonic modes at Γ. One soft mode can dominate that part in a cell.", "known_error": "These weren't themselves checked against measurements. In 356 oxide cells both constants were a median 2% above those of a method in VASP, whose static constant erred by about 25% against measured oxides. That one was 1.6 to 1.8 times too high for five of nine films with much La or Zr, and only 0.4 to 0.6 of the four highest measured constants, those of Nb₂O₅, SrTa₂O₆, LaLuO₃ and a bismuth borate.", "electronic_dielectric_constant": 2.47, "static_dielectric_constant": 5.78, "mean_born_charges_e": {"B": 2.36, "Ca": 2.34, "N": -2.01, "O": -1.71, "Si": 3.18}}, "run_times": ["r²SCAN+rVV10 relaxation, perturbation theory with a field and Allen–Feldman sums in our DFT code (99 atoms): 506 s on 16 vCPUs (AMD EPYC)."]}